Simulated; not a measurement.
{"formula": "PaSbH2", "space_group": "R-3m", "property": "electric field gradients and quadrupole couplings", "method": {"name": "r²SCAN", "program": "dft", "known_error": "In our tests on 74 crystals, 83 quadrupole couplings of various elements lay typically 10% from the measured ones, and within 25% four times in five, though small ones can be far off."}, "notes": ["The gradients are for atoms at rest. Vzz is the tensor's principal value of largest size. A coupling is the size of eQVzz/h, for the isotope's tabulated quadrupole moment Q (Stone, IAEA, INDC(NDS)-0833, 2021).", "Spin–orbit coupling is left out, which can move the gradients at and beside Pa and Sb. In our tests it moved some heavy elements' by next to nothing, and Bi's in Bi₂Se₃ by over half.", "Our tests had no ²H.", "The remaining notes are on the crystal's structure and ground state.", "Few compounds of Pa have been made, so a missing competing phase is likelier than usual."], "caution": "The crystal's structure or ground state is in some doubt; see the notes after the results.", "values": {"sites": {"Pa": {"Vzz_1e21_V_per_m2": null}, "Sb": {"Vzz_1e21_V_per_m2": -0.38, "asymmetry": 0.0, "Vzz_axis": "along c (towards a neighbouring H)", "isotope": "121Sb", "quadrupole_coupling_size_MHz": 5.0, "highest_NQR_line_MHz": 1.5}, "H": {"Vzz_1e21_V_per_m2": -0.57, "asymmetry": 0.0, "isotope": "2H", "quadrupole_coupling_size_MHz": 0.039, "highest_NQR_line_MHz": 0.029}}}, "structure": {"cell": {"a": 3.828, "c": 13.959}, "sites": [["Pa", "3a", 0, 0, 0], ["Sb", "3b", 0, 0, 0.5], ["H", "6c", 0, 0, 0.3025]], "relaxed_in": "r²SCAN", "starting_structure": "a calculated one from the Alexandria database"}, "ground_state": {"method": "r²SCAN", "program": "dft", "energy_above_hull_meV_per_atom": 0, "magnetic_order": "none"}, "notes_on_the_results": {"notes": ["In 10²¹ V/m², Vzz comes out as +32.0 (asymmetry 0.00) at Pa. That isn't given as a value, since the f shell may be partly filled, and this calculation can't be relied on for which of its orbitals are filled.", "By Löwdin's projections, Sb's p orbital along the axis of Vzz holds 1.06 electrons, and the two across it 1.12 each on average. These counts move charge from anions to cations, so they compare only between sites with like neighbours, and to about 0.03 electron. In our tests an imbalance of under 0.2 electron followed the gradient poorly.", "The remaining notes are on the crystal's structure and ground state.", "In r²SCAN, a gap as narrow as this crystal's is often half the real one, or less."]}, "run_times": {"this_property": ["r²SCAN single point with electric field gradients (4 atoms, 700 k-points): 5 s on 4 vCPUs (AMD EPYC).", "r²SCAN single point (4 atoms, 700 k-points): 3 s on 4 vCPUs (AMD EPYC).", "Together these used 32 vCPU-seconds."]}}